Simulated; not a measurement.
{"formula": "YHBr3", "space_group": "P2/c", "property": "orbital make-up of the electronic states", "method": {"name": "r²SCAN+rVV10, with Löwdin's projections of the states", "program": "our DFT code", "known_error": "In our tests on 61 crystals, our DFT code and VASP agreed within 0.05 eV on a centre and 1 point on a share nine times in ten, but another choice of orbitals often changes a share by 10 to 60% of itself, and typically moves a centre by 0.1 eV, or by 0.3 for an early metal's d and 0.7 for a metal's p."}, "notes": ["Our DFT code projects the states on free atoms' orbitals, made orthogonal by Löwdin's method, and our own script averages over energy, so counts and shares are approximate.", "A shell's centre is the mean energy of the middle 80% of its filled states, over all its element's atoms, and its marks are the means around their 10% and 90% points. Its count includes its share of the bonds, so a formally empty shell has one too.", "Energies are from the valence-band top, and states are counted down to −12 eV, or −17 for Y 4d and Br 4p. A shell may have gaps between its marks, so its centre is a mean and needn't be a level. Weight in a distant band can pull a mark far out, and the centre too.", "The shares of the highest filled and the lowest empty state are means over any states that are degenerate with them. Those within 0.3 eV can differ, since a flatter band nearby can outweigh that state.", "The rest of the states lies in shells that aren't named, such as most elements' outer s, or in no orbital, as between the atoms. Most metals' empty p shells aren't projected on, so their neighbours' counts and shares take in part of that weight.", "The d shell of Y is wide enough to take in part of the neighbours' states, so its weight in the filled states can be too high.", "These states are calculated without spin–orbit coupling, which would split Br 4p.", "The remaining notes are on the crystal's structure and ground state.", "The gap of a halide in r²SCAN+rVV10 is typically 25 to 35% too narrow, by our tests."], "caution": "The crystal's structure or ground state is in some doubt; see the notes after the results.", "values": {"filled_shells": {"Y 4d": {"electrons_per_atom": 1.6, "centre_eV": null, "lower_mark_eV": null, "upper_mark_eV": -0.6}, "H 1s": {"electrons_per_atom": 1.0, "centre_eV": -3.96, "lower_mark_eV": -4.0, "upper_mark_eV": -3.6}, "Br 4p": {"electrons_per_atom": 5.4, "centre_eV": -1.22, "lower_mark_eV": -2.4, "upper_mark_eV": -0.3}}, "shares_within_0.3_eV_of_the_valence_band_top_percent": {"Br 4p": 97, "Y 4d": 2, "the rest": 1}, "shares_within_0.3_eV_of_the_conduction_band_bottom_percent": {"Y 4d": 84, "Br 4p": 9, "the rest": 7}, "shares_of_the_highest_filled_state_percent": {"Br 4p": 98, "Y 4d": 1, "the rest": 1}, "shares_of_the_lowest_empty_state_percent": {"Y 4d": 81, "Br 4p": 10, "the rest": 8}}, "structure": {"cell": {"a": 7.096, "b": 7.263, "c": 13.247, "beta": 108.93}, "sites": [["Y", "4g", 0.0002, 0.2514, 0.0875], ["H", "4g", 0.0548, 0.2992, 0.7549], ["Br", "4g", 0.2414, 0.0614, -0.0031], ["Br", "4g", 0.2566, 0.4471, 0.5782], ["Br", "4g", 0.2691, 0.2506, 0.2957]], "relaxed_in": "r²SCAN+rVV10", "starting_structure": "a calculated one from the Alexandria database"}, "ground_state": {"method": "r²SCAN+rVV10", "program": "our DFT code", "energy_above_hull_meV_per_atom": 59, "magnetic_order": "none"}, "notes_on_the_results": {"notes": ["Part of Y 4d lies far down, among the s bands, which pull its lower mark down to −12.3 eV, and can pull its centre too, which comes out at −2.61 eV, so neither is given as a value.", "The remaining notes are on the crystal's structure and ground state.", "The crystal's relaxation moved far from the starting structure."]}, "run_times": {"this_property": ["Our DFT code, r²SCAN+rVV10 single point with density of states (20 atoms, 48 k-points, 320-point k-mesh for the density of states): 67 s on 16 vCPUs (Intel Xeon)."]}}